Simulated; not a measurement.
{"fragment": "CH2N", "formula": "CH2N", "face": "ZrSi₂(021)", "about": "Part of a network of reactions for the thermal atomic layer deposition of ZrSi2 on itself. The slab was cut from the crystal at rev-vdW-DF2's lattice (a = 3.698, b = 14.789, c = 3.674 Å), and is 8.9 Å thick, with its lowest 56% of atoms held and Si outermost. In rev-vdW-DF2 it had the lowest surface energy, by only 2.8%, of 36 endings of 9 low-index faces that aren't polar, each in its smallest cell, at chemical potentials midway between those of the film's equilibria with its two neighbouring solids. In rev-vdW-DF2's tests of this slab with Cl, CO and an adatom, a finer k-mesh than the energies' moved an energy of adsorption by up to 0.02 eV (1.3%), a wider cell (where the site was the same) by 0.03 eV (2.3%), and more held layers by 0.10 eV (7.1%), where the percentages are of those energies' mean size. By rev-vdW-DF2's static energies this ending would take up more Si even at the film's Si-poor limit, so a lone fragment here binds to a face that would probably be partly covered.", "method": "Plane-wave PAW DFT. rev-vdW-DF2 made the structures and vibrations, from starts that learned potentials proposed, and r²SCAN+rVV10, optB88-vdW and RPBE are single points on those structures. optB88-vdW is close kin to rev-vdW-DF2, so their agreement shows little, and RPBE has no dispersion, so it binds large fragments too weakly. A star marks what is adsorbed. Each fragment is alone in its cell on a clean face, where a film that grows is crowded and rough. Energies are electronic, with no zero-point energy unless they say so. The slab is Zr18Si36, with its lowest 30 atoms held, in a cell of 0.92 nm² by 25 Å, with a dipole correction. Its k-mesh is 2×2 shifted for structures and 3×3 for energies, which are extrapolated from a Gaussian smearing of 0.2 eV. Each energy had a search for lower electronic states. rev-vdW-DF2's also tested for a magnet, and the other methods have spin only where it found one. Free molecules and solids were relaxed in rev-vdW-DF2 too, in cells and meshes of their own, and each method has one cutoff for them and the slab. Atoms count as bonded within 1.22 times the sum of their covalent radii plus 0.1 Å, and hollows of different stacking aren't told apart. Wavenumbers are with the slab held still, so by the reduced mass the stretch of a bond to one of its atoms is too low, by up to about half where that atom is much the lighter.", "search": "The learned potential PET-MAD relaxed 40 starts, which were made by docking it at random sites. It then tried 16 changes to the lowest. Another learned potential relaxed 96 more starts. DFT relaxed 4 of the proposed structures.", "known_errors": ["Against 9 binding energies of H, O and small molecules on Ru, Rh and Ir, derived from measurements, the mean absolute error was 0.33 eV (29% of the mean size) in rev-vdW-DF2, 0.49 (43%) in r²SCAN+rVV10, 0.33 (29%) in optB88-vdW and 0.29 (25%) in RPBE. In rev-vdW-DF2, all of them were too strong. RPBE's error is mostly that of NH₃ and two alkanes, which it binds too weakly or not at all. In rev-vdW-DF2, 7 differences between them of over 0.2 eV (0.61 on average) were 25% off, and 100% had the right sign. So rev-vdW-DF2 missed our pass mark (0.2 eV and 25%, with differences under 50% off and 85% right in sign). Trends between faces are barely tested. No measured case had a halogen, a precursor or a large ligand, or was on Mo or a compound.", "A random 75 early fragments were searched again, about three times as hard and from another seed. In rev-vdW-DF2 that found a state over 0.1 eV lower (3% of a mean formation energy) in 6 of them, by at most 0.8 eV. The larger ones among them had had about 50 to 65 starts on PET-MAD, where later ones have 112."], "first_starts_that_became_something_else_on_PET-MAD": {"HCN* + H*": 1}, "formation_energy_eV": {"reaction": "CH4(g) + NH3(g) → CH2N* + 2.5 H2(g)", "rev-vdW-DF2": 0.62, "r²SCAN+rVV10": 0.9, "optB88-vdW": 0.56, "RPBE": 1.5, "range": "0.94 eV, 105% of their mean size (0.34 eV without RPBE)", "signs": "agree"}, "in_rev-vdW-DF2": {"bonded": "C to 1 Zr; N to 1 Si and 2 Zr", "bonds_to_the_slab_Å": {"C1–Zr(s)": [2.53], "N4–Si(s)": [1.79], "N4–Zr(s)": [2.29, 2.35]}, "own_bonds_Å": {"C1–H2": 1.1, "C1–H3": 1.09, "C1–N4": 1.37}, "bader_charge_e": -1.28, "bader_charges_e": {"C1": 0.27, "H2": 0.05, "H3": 0.06, "N4": -1.65}, "work_function_eV": {"clean": 4.95, "with_it": 4.56}, "d_band_centre_of_the_bonded_atoms_when_clean_eV": 1.31, "largest_move_of_a_slab_atom_Å": 0.25, "wavenumbers_cm-1": "191 228 346 387 475 633 844 1115 1228 1424 2968 3067", "poses_and_their_eV_above_it_on_the_structures_mesh": [["C to 1 Zr; N to 1 Si and 2 Zr", 0.0], ["N to 1 Si and 1 Zr", 0.17], ["C to 1 Zr; N to 1 Si and 1 Zr", 0.34], ["C to 1 Si; N to 1 Si and 2 Zr", 0.48]], "structure_Å": "C1 0.00 0.00 1.13; H2 -0.75 -0.43 1.82; H3 1.05 -0.14 1.42; N4 -0.30 1.12 0.41; Zr(s) -1.09 -0.52 -1.09; Zr(s) 0.90 2.42 -1.04; Si(s) -1.82 2.03 0.12"}, "run_times": ["a search for a fragment's poses with the learned potential PET-MAD (58 atoms): 108 s on 16 vCPUs (AMD EPYC).", "relaxations with a learned potential, and not DFT (58 atoms): 19 s on one shared H100.", "rev-vdW-DF2 relaxation of a slab, 5 runs (54 to 58 atoms): 18 to 73 s each on 16 vCPUs (AMD EPYC, Intel Xeon).", "rev-vdW-DF2 single point on a slab, with a search for lower electronic states, 3 runs (54 to 58 atoms): 11 to 97 s each on 16 vCPUs (AMD EPYC).", "r²SCAN+rVV10 single point on a slab, with a search for lower electronic states, 2 runs (54 to 58 atoms): 54 to 105 s each on 16 vCPUs (AMD EPYC, Intel Xeon).", "optB88-vdW single point on a slab, with a search for lower electronic states, 2 runs (54 to 58 atoms): 50 to 58 s each on 16 vCPUs (Intel Xeon).", "RPBE single point on a slab, with a search for lower electronic states, 2 runs (54 to 58 atoms): 16 to 23 s each on 16 vCPUs (AMD EPYC, Intel Xeon).", "rev-vdW-DF2 force constants of an adsorbate by finite differences in the DFT code (58 atoms): 197 s on 16 vCPUs (AMD EPYC)."]}